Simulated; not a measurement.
{"formula": "V3Cr4Mn", "space_group": "P4/mmm", "property": "orbital make-up of the electronic states", "method": {"name": "r²SCAN, with Löwdin's projections of the states", "program": "our DFT code", "known_error": "In our tests on 61 crystals, our DFT code and VASP agreed within 0.05 eV on a centre and 1 point on a share nine times in ten, but another choice of orbitals often changes a share by 10 to 60% of itself, and typically moves a centre by 0.1 eV, or by 0.3 for an early metal's d and 0.7 for a metal's p."}, "notes": ["Our DFT code projects the states on free atoms' orbitals, made orthogonal by Löwdin's method, and our own script averages over energy, so counts and shares are approximate.", "A shell's centre is the mean energy of the middle 80% of its filled states, over all its element's atoms, and its marks are the means around their 10% and 90% points. Its count includes its share of the bonds, so a formally empty shell has one too.", "Energies are from the Fermi level, and states are counted down to −12 eV, or −17 for V 3d and Cr 3d. A shell may have gaps between its marks, so its centre is a mean and needn't be a level. Weight in a distant band can pull a mark far out, and the centre too.", "Densities of states are of both spins, and are converged to about 5%, except beside narrow peaks and in dips. Those at the Fermi level are averaged over about 0.1 eV, so beside a steep edge they take in its tail.", "The rest of the states lies in shells that aren't named, such as most elements' outer s, or in no orbital, as between the atoms. Most metals' empty p shells aren't projected on, so their neighbours' counts and shares take in part of that weight.", "The remaining notes are on the crystal's structure and ground state.", "r²SCAN puts the magnetic metals Cr, Fe and Co too low in energy beside many of their compounds, so one that has been made can seem unstable, most of all where that element is among its competing phases.", "r²SCAN can give a metal moments that are too large, or that the real one lacks, and can choose the wrong order."], "values": {"filled_shells": {"V 3d": {"electrons_per_atom": 3.9, "centre_eV": -1.56, "lower_mark_eV": -3.2, "upper_mark_eV": -0.4}, "Cr 3d": {"electrons_per_atom": 5.2, "centre_eV": -1.84, "lower_mark_eV": -3.4, "upper_mark_eV": -0.6}, "Mn 3d": {"electrons_per_atom": 5.6, "centre_eV": -3.04, "lower_mark_eV": -4.2, "upper_mark_eV": -1.3}}, "states_at_the_fermi_level_per_eV_per_atom": 0.66, "mean_states_per_eV_per_atom_in_ranges_from_the_fermi_level": {"−1.5 to 0 eV": 1.41, "−0.3 to 0 eV": 0.84, "0 to 0.3 eV": 0.52, "0 to 1.5 eV": 0.65}, "shares_at_the_fermi_level_percent": {"V 3d": 47, "Cr 3d": 32, "Mn 3d": 3, "the rest": 18}, "states_at_the_fermi_level_per_eV_per_atom_of_its_element": {"V 3d": 0.83, "Cr 3d": 0.42, "Mn 3d": 0.14}}, "structure": {"cell": {"a": 2.96, "c": 11.823}, "sites": [["V", "1a", 0, 0, 0], ["V", "2g", 0, 0, 0.2469], ["Cr", "2h", 0.5, 0.5, 0.1252], ["Cr", "2h", 0.5, 0.5, 0.3736], ["Mn", "1b", 0, 0, 0.5]], "relaxed_in": "r²SCAN", "starting_structure": "a calculated one from the Alexandria database"}, "ground_state": {"method": "r²SCAN", "program": "our DFT code", "energy_above_hull_meV_per_atom": 49, "magnetic_order": "ferrimagnetic"}, "notes_on_the_results": {"notes": ["Within 1.5 eV of the Fermi level the density of states, per eV and atom and averaged over about 0.1 eV, is highest (1.72) at −1.10 eV. Within 1.5 eV of the Fermi level it is lowest (0.37) at +0.45 eV."]}, "run_times": {"this_property": ["Our DFT code, r²SCAN single point with density of states (8 atoms, 432 k-points, 2,904-point k-mesh for the density of states, spin-polarised): 43 s on 16 vCPUs (Intel Xeon)."]}}